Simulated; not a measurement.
{"material": "Sn on 3C-SiC(001)", "family": "contacts to silicon carbide", "design": {"semiconductor": "3C-SiC", "face": "(001)", "contact": "Sn"}, "name": "Sn on 3C-SiC(001)", "semiconductor": "3C-SiC", "semiconductor_face": "(001)", "contact": "Sn", "contact_structure": "white tin", "contact_space_group": "I4_1/amd", "spin": "none, so any magnetic order is left out", "terminating_element": null, "segregated_element": null, "method": "Periodic cells of alternating semiconductor and contact, each with two interfaces and its own orientation of the contact, which takes the strain. The learned potential PET-MAD chose each cell's endings and arrangement. Our DFT code then relaxed all but the semiconductor's middle in r²SCAN (PAW, 480 eV). A barrier joins r²SCAN's Fermi level to the bulk's HSE06 band edges through the electrostatic potential in that middle, with spin–orbit coupling in the valence edge. It and the interface energy are means of the cell's two interfaces. The interface energy is against the bulk semiconductor and the strained contact, whose strain energy is the learned potential's, at the chemical potentials given, which are in the middle of any range that is left free, and against the pure element for any added atoms. That with no reservoir has each cell at the potentials that favour it least, of those that the two crystals allow. A relaxation has settled once its forces are under 0.12 eV/Å and the next step promises under 0.03 eV, or once they are under 0.35 eV/Å and two steps have gained under 0.03 eV.", "check_against_measurements": {"summary": "This method failed its comparison with measurements on such contacts. Against 8 published barriers of cleanly laid or reacted contacts on bare 6H-SiC, it was 0.39 eV off (root mean square), and 0.18 eV too high on average. Seven more, on oxygen-covered 3C-SiC, were 0.71 eV too low. Over all 15, the difference between two contacts was 0.51 eV off, which is worse than the 0.41 eV of predicting none, and had the right sign in only 12 of 23 pairs that differ by 0.2 eV or more. Most compounds, and interface energies, are unchecked. The calculated gaps are 0.11 to 0.14 eV under the measured ones in Hara's thesis (Kyoto University). So these values are this method's, and aren't known to be a real contact's.", "properties": {}}, "notes": ["every interface is clean and at 0 K; the search lets the outer 3 to 4 Å of each crystal mix, which for a reactive metal can take up most or all of the contact, as that may be only 11 Å thick", "the search is short and can miss the lowest arrangement, and the barriers have no image lowering or band bending", "the k-mesh is shifted to leave out the zone's centre, so states at a band's very edge aren't sampled; a negative barrier means that the Fermi level lies in the band, and its size is rough", "VASP supplied the band edges' small steps from the k-mesh to the true extrema, and the spin–orbit shift"], "electron_barrier_eV": 0.58, "hole_barrier_eV": 1.65, "hse06_band_gap_eV": 2.22, "interface_energy_J_per_m2": 1.6, "interface_energy_with_no_reservoir_J_per_m2": 1.91, "values_are": "means over the cells", "cells_without_a_result": 0, "barrier_standard_error_eV": 0.19, "barrier_standard_error_is": "from the 0.27 eV by which such a contact's cells usually scatter", "chemical_potentials_against_the_elements_eV": {"Si": -0.36, "C": -0.36, "Sn": 0.0}, "cells": [{"contact_face": "(100)", "contact_strains_percent": [4.6, -3.4], "area_angstrom2": 37.9, "formula": "C40Si44Sn16", "electron_barrier_eV": 0.54, "hole_barrier_eV": 1.68, "interface_energy_J_per_m2": 1.5, "rough_electron_barriers_at_the_semiconductors_upper_and_lower_faces_from_the_field_in_its_middle_eV": [0.44, 0.64], "k_mesh": [4, 4, 1], "largest_force_eV_per_angstrom": 0.042, "relaxation_settled": true, "thickest_mixed_layer_angstrom": 0.0, "contact_atoms": 16, "contact_atoms_over_3.6_angstrom_from_the_semiconductors": 12, "structure_from_the_learned_potential": {"lattice_angstrom": [[6.157, 0.0, 0.0], [0.0, 6.157, 0.0], [0.068, -1.561, 37.237]], "species": ["Sn", "Sn", "Sn", "Sn", "Sn", "Sn", "Si", "Si", "Si", "Si", "C", "C", "C", "C", "Si", "Si", "Si", "Si", "C", "C", "C", "C", "Si", "Si", "Si", "Si", "C", "C", "C", "C", "Si", "Si", "Si", "Si", "C", "C", "C", "C", "Si", "Si", "Si", "Si", "C", "C", "C", "C", "Si", "Si", "Si", "Si", "C", "C", "C", "C", "Si", "Si", "Si", "Si", "C", "C", "C", "C", "Si", "Si", "Si", "Si", "C", "C", "C", "C", "Si", "Si", "Si", "Si", "C", "C", "C", "C", "Si", "Si", "Si", "Si", "C", "C", "C", "C", "Si", "Si", "Si", "Si", "Sn", "Sn", "Sn", "Sn", "Sn", "Sn", "Sn", "Sn", "Sn", "Sn"], "cartesian_positions_angstrom": [[3.034, 4.625, -15.567], [3.034, 1.549, -15.606], [6.115, 4.616, -15.209], [6.115, 1.539, -15.181], [-0.003, 4.618, -12.231], [6.155, 1.54, -12.232], [1.855, 1.544, -10.326], [1.854, 4.623, -10.326], [4.302, 4.622, -10.328], [4.3, 1.543, -10.327], [1.57, 0.006, -9.26], [1.57, 3.084, -9.261], [4.585, 3.082, -9.261], [4.585, 6.162, -9.26], [-0.001, 6.161, -8.219], [-0.0, 3.082, -8.22], [3.078, 3.083, -8.124], [3.078, 0.004, -8.124], [-0.001, 1.543, -7.113], [-0.0, 4.621, -7.113], [3.078, 4.622, -7.054], [3.078, 1.543, -7.054], [1.527, 4.62, -5.99], [1.527, 1.542, -5.99], [4.63, 4.62, -5.99], [4.629, 1.541, -5.99], [1.533, 0.002, -4.901], [1.533, 3.081, -4.901], [4.623, 0.002, -4.901], [4.623, 3.08, -4.901], [3.079, 3.079, -3.81], [3.079, 0.0, -3.81], [6.157, 3.079, -3.81], [6.157, 0.0, -3.81], [3.079, 4.618, -2.721], [3.079, 1.539, -2.721], [6.157, 4.618, -2.721], [6.157, 1.539, -2.721], [4.618, 1.539, -1.633], [4.618, 4.618, -1.633], [1.539, 1.539, -1.633], [1.539, 4.618, -1.633], [4.618, 3.079, -0.544], [4.618, 0.0, -0.544], [1.539, 3.079, -0.544], [1.539, 0.0, -0.544], [0.0, 0.0, 0.544], [0.0, 3.079, 0.544], [3.079, 0.0, 0.544], [3.079, 3.079, 0.544], [0.0, 1.539, 1.633], [0.0, 4.618, 1.633], [3.079, 1.539, 1.633], [3.079, 4.618, 1.633], [1.539, 4.618, 2.721], [1.539, 1.539, 2.721], [4.618, 4.618, 2.721], [4.618, 1.539, 2.721], [1.539, 0.0, 3.81], [1.539, 3.079, 3.81], [4.618, 0.0, 3.81], [4.618, 3.079, 3.81], [3.079, 3.077, 4.902], [3.079, -0.002, 4.895], [6.157, 3.077, 4.902], [6.157, -0.002, 4.896], [6.158, 4.622, 5.991], [3.079, 1.53, 5.99], [6.158, 1.531, 5.991], [3.079, 4.623, 5.99], [4.618, 1.523, 7.08], [1.54, 1.523, 7.08], [1.54, 4.626, 7.08], [4.618, 4.626, 7.08], [1.539, 3.074, 8.144], [4.619, 3.074, 8.145], [1.539, -0.004, 8.203], [4.618, -0.004, 8.203], [6.158, 3.072, 9.217], [3.079, 3.072, 9.216], [6.158, 6.151, 9.308], [3.079, 6.151, 9.308], [6.158, 1.561, 10.353], [6.158, 4.583, 10.35], [3.079, 1.562, 10.352], [3.08, 4.582, 10.349], [1.54, 4.299, 11.416], [4.618, 1.851, 11.419], [4.618, 4.298, 11.416], [1.54, 1.852, 11.419], [4.621, -0.005, 13.34], [1.542, 6.15, 13.34], [1.552, 4.68, 16.089], [4.613, 1.61, 16.138], [4.614, 4.672, 16.098], [1.551, 1.618, 16.147], [1.518, 3.087, 18.98], [1.507, 6.154, 18.919], [4.661, -0.002, 18.919], [4.648, 3.083, 18.978]]}, "structure_relaxed_in_r2scan": {"lattice_angstrom": [[6.157, 0.0, 0.0], [0.0, 6.157, 0.0], [0.063, -1.543, 36.864]], "species": ["Sn", "Sn", "Sn", "Sn", "Sn", "Sn", "Si", "Si", "Si", "Si", "C", "C", "C", "C", "Si", "Si", "Si", "Si", "C", "C", "C", "C", "Si", "Si", "Si", "Si", "C", "C", "C", "C", "Si", "Si", "Si", "Si", "C", "C", "C", "C", "Si", "Si", "Si", "Si", "C", "C", "C", "C", "Si", "Si", "Si", "Si", "C", "C", "C", "C", "Si", "Si", "Si", "Si", "C", "C", "C", "C", "Si", "Si", "Si", "Si", "C", "C", "C", "C", "Si", "Si", "Si", "Si", "C", "C", "C", "C", "Si", "Si", "Si", "Si", "C", "C", "C", "C", "Si", "Si", "Si", "Si", "Sn", "Sn", "Sn", "Sn", "Sn", "Sn", "Sn", "Sn", "Sn", "Sn"], "cartesian_positions_angstrom": [[3.047, 4.638, -15.395], [3.046, 1.558, -15.561], [6.123, 4.62, -15.082], [6.119, 1.545, -15.045], [-0.001, 4.62, -12.212], [6.156, 1.541, -12.204], [1.849, 1.54, -10.349], [1.847, 4.619, -10.351], [4.31, 4.62, -10.35], [4.308, 1.54, -10.348], [1.567, 0.0, -9.274], [1.567, 3.079, -9.275], [4.589, 3.08, -9.274], [4.589, 6.158, -9.273], [-0.0, 6.158, -8.227], [-0.0, 3.079, -8.228], [3.078, 3.08, -8.137], [3.078, 0.0, -8.137], [-0.0, 1.54, -7.115], [-0.0, 4.618, -7.115], [3.078, 4.618, -7.057], [3.078, 1.54, -7.058], [1.527, 4.618, -5.995], [1.527, 1.54, -5.995], [4.63, 4.618, -5.995], [4.63, 1.54, -5.996], [1.533, 0.0, -4.901], [1.533, 3.078, -4.901], [4.624, 0.001, -4.901], [4.624, 3.079, -4.901], [3.079, 3.079, -3.81], [3.079, 0.0, -3.81], [6.157, 3.079, -3.81], [6.157, 0.0, -3.81], [3.079, 4.618, -2.721], [3.079, 1.539, -2.721], [6.157, 4.618, -2.721], [6.157, 1.539, -2.721], [4.618, 1.539, -1.633], [4.618, 4.618, -1.633], [1.539, 1.539, -1.633], [1.539, 4.618, -1.633], [4.618, 3.079, -0.544], [4.618, 0.0, -0.544], [1.539, 3.079, -0.544], [1.539, 0.0, -0.544], [0.0, 0.0, 0.544], [0.0, 3.079, 0.544], [3.079, 0.0, 0.544], [3.079, 3.079, 0.544], [0.0, 1.539, 1.633], [0.0, 4.618, 1.633], [3.079, 1.539, 1.633], [3.079, 4.618, 1.633], [1.539, 4.618, 2.721], [1.539, 1.539, 2.721], [4.618, 4.618, 2.721], [4.618, 1.539, 2.721], [1.539, 0.0, 3.81], [1.539, 3.079, 3.81], [4.618, 0.0, 3.81], [4.618, 3.079, 3.81], [3.078, 3.079, 4.907], [3.078, 0.0, 4.9], [6.157, 3.079, 4.906], [6.157, 0.0, 4.899], [6.157, 4.625, 5.998], [3.079, 1.532, 6.0], [6.157, 1.533, 5.999], [3.079, 4.625, 6.001], [4.619, 1.527, 7.092], [1.538, 1.527, 7.091], [1.538, 4.631, 7.091], [4.619, 4.631, 7.092], [1.537, 3.079, 8.16], [4.62, 3.079, 8.16], [1.538, 0.0, 8.217], [4.619, 0.0, 8.217], [6.157, 3.079, 9.24], [3.078, 3.079, 9.234], [6.157, 6.158, 9.329], [3.079, 6.158, 9.324], [6.157, 1.567, 10.384], [6.157, 4.592, 10.384], [3.078, 1.567, 10.375], [3.078, 4.592, 10.374], [1.544, 4.31, 11.451], [4.614, 1.85, 11.451], [4.613, 4.31, 11.451], [1.544, 1.85, 11.451], [4.629, 0.003, 13.339], [1.528, 6.159, 13.34], [1.555, 4.576, 15.98], [4.609, 1.625, 15.978], [4.608, 4.57, 15.98], [1.552, 1.628, 15.983], [1.51, 3.093, 18.858], [1.498, 6.17, 18.607], [4.678, 0.012, 18.6], [4.667, 3.091, 18.849]]}}, {"contact_face": "(211)", "contact_strains_percent": [4.6, -0.0], "area_angstrom2": 56.9, "formula": "C54Si60Sn25", "electron_barrier_eV": 0.61, "hole_barrier_eV": 1.61, "interface_energy_J_per_m2": 1.71, "k_mesh": [4, 4, 1], "largest_force_eV_per_angstrom": 0.082, "relaxation_settled": true, "thickest_mixed_layer_angstrom": 0.0, "contact_atoms": 25, "contact_atoms_over_3.6_angstrom_from_the_semiconductors": 18, "structure_from_the_learned_potential": {"lattice_angstrom": [[-3.079, 6.157, 0.0], [-6.157, -6.157, 0.0], [3.608, 1.972, 35.346]], "species": ["Sn", "Sn", "Sn", "Sn", "Sn", "Sn", "Sn", "Sn", "Sn", "Si", "Si", "Si", "Si", "Si", "Si", "C", "C", "C", "C", "C", "C", "Si", "Si", "Si", "Si", "Si", "Si", "C", "C", "C", "C", "C", "C", "Si", "Si", "Si", "Si", "Si", "Si", "C", "C", "C", "C", "C", "C", "Si", "Si", "Si", "Si", "Si", "Si", "C", "C", "C", "C", "C", "C", "Si", "Si", "Si", "Si", "Si", "Si", "C", "C", "C", "C", "C", "C", "Si", "Si", "Si", "Si", "Si", "Si", "C", "C", "C", "C", "C", "C", "Si", "Si", "Si", "Si", "Si", "Si", "C", "C", "C", "C", "C", "C", "Si", "Si", "Si", "Si", "Si", "Si", "C", "C", "C", "C", "C", "C", "Si", "Si", "Si", "Si", "Si", "Si", "C", "C", "C", "C", "C", "C", "Si", "Si", "Si", "Si", "Si", "Si", "Sn", "Sn", "Sn", "Sn", "Sn", "Sn", "Sn", "Sn", "Sn", "Sn", "Sn", "Sn", "Sn", "Sn", "Sn", "Sn"], "cartesian_positions_angstrom": [[-7.238, 2.437, -16.22], [-2.681, 2.737, -16.231], [-5.981, 0.056, -14.748], [-9.236, -0.098, -14.627], [-2.99, 0.204, -14.884], [-3.358, 1.566, -12.328], [-3.391, 4.388, -12.318], [-5.843, -4.431, -12.374], [-5.868, -1.585, -12.338], [-1.528, 1.54, -10.416], [-7.7, -1.531, -10.414], [-7.346, 1.541, -10.296], [-1.898, -1.53, -10.285], [-4.952, 1.528, -10.273], [-4.283, -1.518, -10.267], [-1.538, 3.082, -9.315], [-7.684, -0.019, -9.284], [-1.554, 0.032, -9.28], [-4.649, 3.083, -9.236], [-4.59, -3.077, -9.238], [-4.62, 0.006, -9.214], [-6.158, -6.153, -8.209], [-6.152, -3.084, -8.204], [-3.083, 3.091, -8.205], [-6.16, -0.036, -8.151], [-3.078, 0.046, -8.15], [-6.158, 3.082, -8.111], [-3.077, 4.626, -7.108], [-6.159, -4.62, -7.107], [-6.163, -1.564, -7.079], [-3.075, 1.573, -7.078], [-3.076, -1.514, -7.067], [-6.163, 1.521, -7.066], [-7.702, -1.544, -5.994], [-1.534, 1.549, -5.994], [-4.627, -4.624, -5.989], [-4.61, 4.628, -5.99], [-4.621, -1.539, -5.984], [-4.616, 1.543, -5.983], [-4.618, 3.085, -4.903], [-1.536, 0.008, -4.904], [-1.54, 3.08, -4.901], [-7.7, -0.005, -4.904], [-4.619, -3.081, -4.902], [-4.618, 0.002, -4.9], [-3.079, 0.0, -3.81], [-3.079, 3.079, -3.81], [0.0, 0.0, -3.81], [-6.157, -3.079, -3.81], [-6.157, 0.0, -3.81], [-3.079, -3.079, -3.81], [-3.079, 1.539, -2.721], [-3.079, 4.618, -2.721], [-6.157, -4.618, -2.721], [-6.157, -1.539, -2.721], [-6.157, 1.539, -2.721], [-3.079, -1.539, -2.721], [-4.618, 4.618, -1.633], [-1.539, 1.539, -1.633], [-7.696, -1.539, -1.633], [-7.696, 1.539, -1.633], [-4.618, -1.539, -1.633], [-4.618, 1.539, -1.633], [-1.539, 0.0, -0.544], [-1.539, 3.079, -0.544], [-7.696, 0.0, -0.544], [-4.618, -3.079, -0.544], [-4.618, 0.0, -0.544], [-4.618, 3.079, -0.544], [-3.079, 3.079, 0.544], [-3.079, 6.157, 0.544], [-6.157, -3.079, 0.544], [-6.157, 0.0, 0.544], [-3.079, -3.079, 0.544], [-3.079, 0.0, 0.544], [-3.079, 4.618, 1.633], [-6.157, -4.618, 1.633], [-6.157, -1.539, 1.633], [-6.157, 1.539, 1.633], [-3.079, -1.539, 1.633], [-3.079, 1.539, 1.633], [-1.539, 1.539, 2.721], [-7.696, -1.539, 2.721], [-7.696, 1.539, 2.721], [-4.618, -1.539, 2.721], [-4.618, 1.539, 2.721], [-1.539, -1.539, 2.721], [-1.539, 3.079, 3.81], [-7.696, 0.0, 3.81], [-4.618, -3.079, 3.81], [-4.618, 0.0, 3.81], [-4.618, 3.079, 3.81], [-1.539, 0.0, 3.81], [0.0, 0.008, 4.9], [-6.157, -3.089, 4.898], [-6.156, 0.009, 4.899], [-6.156, 3.068, 4.9], [-3.078, 0.008, 4.9], [-3.078, 3.068, 4.899], [-3.078, -1.54, 5.968], [-3.078, 4.615, 5.967], [-6.156, -1.541, 5.966], [-3.078, 1.538, 6.018], [-6.156, 1.537, 6.02], [-6.158, -4.618, 6.018], [-7.695, -1.544, 7.039], [-4.618, -1.54, 7.04], [-1.538, -1.541, 7.041], [-4.619, -4.618, 7.122], [-1.539, 1.535, 7.126], [-4.615, 1.539, 7.125], [-4.617, -3.055, 8.169], [-7.698, -0.027, 8.164], [-4.614, 3.102, 8.173], [-7.696, -3.056, 8.172], [-1.539, -0.029, 8.175], [-4.619, -0.025, 8.174], [-6.162, -0.32, 9.22], [-3.076, -2.764, 9.228], [-6.155, -2.764, 9.242], [-3.076, 5.837, 9.241], [-3.078, 3.394, 9.246], [-3.08, -0.319, 9.247], [-6.2, -4.62, 11.18], [-6.218, 1.556, 11.161], [-2.999, 1.536, 11.188], [-5.406, -1.079, 12.577], [-2.197, 4.786, 13.436], [-3.024, -2.718, 13.565], [-3.734, 1.588, 14.105], [-5.412, -4.528, 14.121], [-6.113, -0.072, 15.333], [-1.775, -0.282, 15.466], [-2.584, 3.835, 16.254], [-4.129, -2.215, 16.434], [-4.916, 2.172, 17.404], [-6.462, -4.104, 16.959], [-7.582, -0.017, 18.104], [-2.817, 0.097, 18.418]]}, "structure_relaxed_in_r2scan": {"lattice_angstrom": [[-3.079, 6.157, 0.0], [-6.157, -6.157, 0.0], [3.518, 1.879, 35.816]], "species": ["Sn", "Sn", "Sn", "Sn", "Sn", "Sn", "Sn", "Sn", "Sn", "Si", "Si", "Si", "Si", "Si", "Si", "C", "C", "C", "C", "C", "C", "Si", "Si", "Si", "Si", "Si", "Si", "C", "C", "C", "C", "C", "C", "Si", "Si", "Si", "Si", "Si", "Si", "C", "C", "C", "C", "C", "C", "Si", "Si", "Si", "Si", "Si", "Si", "C", "C", "C", "C", "C", "C", "Si", "Si", "Si", "Si", "Si", "Si", "C", "C", "C", "C", "C", "C", "Si", "Si", "Si", "Si", "Si", "Si", "C", "C", "C", "C", "C", "C", "Si", "Si", "Si", "Si", "Si", "Si", "C", "C", "C", "C", "C", "C", "Si", "Si", "Si", "Si", "Si", "Si", "C", "C", "C", "C", "C", "C", "Si", "Si", "Si", "Si", "Si", "Si", "C", "C", "C", "C", "C", "C", "Si", "Si", "Si", "Si", "Si", "Si", "Sn", "Sn", "Sn", "Sn", "Sn", "Sn", "Sn", "Sn", "Sn", "Sn", "Sn", "Sn", "Sn", "Sn", "Sn", "Sn"], "cartesian_positions_angstrom": [[-7.114, 2.214, -16.088], [-2.783, 3.106, -16.283], [-5.682, -0.1, -14.78], [-9.286, -0.192, -14.605], [-2.87, 0.532, -14.945], [-3.361, 1.591, -12.309], [-3.458, 4.386, -12.271], [-5.796, -4.42, -12.413], [-5.836, -1.592, -12.314], [-1.504, 1.527, -10.4], [-7.714, -1.532, -10.419], [-7.376, 1.534, -10.306], [-1.905, -1.525, -10.269], [-4.943, 1.522, -10.272], [-4.283, -1.51, -10.264], [-1.533, 3.079, -9.316], [-7.688, -0.025, -9.28], [-1.551, 0.032, -9.262], [-4.649, 3.078, -9.226], [-4.596, -3.081, -9.236], [-4.622, 0.008, -9.202], [-6.156, -6.156, -8.195], [-6.151, -3.085, -8.2], [-3.084, 3.086, -8.203], [-6.162, -0.039, -8.145], [-3.082, 0.047, -8.14], [-6.162, 3.077, -8.109], [-3.077, 4.621, -7.1], [-6.157, -4.62, -7.097], [-6.162, -1.566, -7.072], [-3.076, 1.571, -7.069], [-3.076, -1.518, -7.063], [-6.166, 1.519, -7.06], [-7.703, -1.546, -5.992], [-1.534, 1.546, -5.992], [-4.627, -4.624, -5.985], [-4.611, 4.624, -5.989], [-4.62, -1.54, -5.982], [-4.619, 1.543, -5.982], [-4.618, 3.084, -4.898], [-1.536, 0.005, -4.901], [-1.539, 3.079, -4.898], [-7.7, -0.006, -4.9], [-4.619, -3.082, -4.898], [-4.618, 0.002, -4.897], [-3.079, 0.0, -3.81], [-3.079, 3.079, -3.81], [0.0, 0.0, -3.81], [-6.157, -3.079, -3.81], [-6.157, 0.0, -3.81], [-3.079, -3.079, -3.81], [-3.079, 1.539, -2.721], [-3.079, 4.618, -2.721], [-6.157, -4.618, -2.721], [-6.157, -1.539, -2.721], [-6.157, 1.539, -2.721], [-3.079, -1.539, -2.721], [-4.618, 4.618, -1.633], [-1.539, 1.539, -1.633], [-7.696, -1.539, -1.633], [-7.696, 1.539, -1.633], [-4.618, -1.539, -1.633], [-4.618, 1.539, -1.633], [-1.539, 0.0, -0.544], [-1.539, 3.079, -0.544], [-7.696, 0.0, -0.544], [-4.618, -3.079, -0.544], [-4.618, 0.0, -0.544], [-4.618, 3.079, -0.544], [-3.079, 3.079, 0.544], [-3.079, 6.157, 0.544], [-6.157, -3.079, 0.544], [-6.157, 0.0, 0.544], [-3.079, -3.079, 0.544], [-3.079, 0.0, 0.544], [-3.079, 4.618, 1.633], [-6.157, -4.618, 1.633], [-6.157, -1.539, 1.633], [-6.157, 1.539, 1.633], [-3.079, -1.539, 1.633], [-3.079, 1.539, 1.633], [-1.539, 1.539, 2.721], [-7.696, -1.539, 2.721], [-7.696, 1.539, 2.721], [-4.618, -1.539, 2.721], [-4.618, 1.539, 2.721], [-1.539, -1.539, 2.721], [-1.539, 3.079, 3.81], [-7.696, 0.0, 3.81], [-4.618, -3.079, 3.81], [-4.618, 0.0, 3.81], [-4.618, 3.079, 3.81], [-1.539, 0.0, 3.81], [0.001, 0.013, 4.896], [-6.157, -3.087, 4.896], [-6.158, 0.013, 4.896], [-6.158, 3.07, 4.897], [-3.079, 0.012, 4.896], [-3.078, 3.07, 4.896], [-3.08, -1.537, 5.956], [-3.076, 4.621, 5.954], [-6.158, -1.537, 5.955], [-3.077, 1.541, 6.011], [-6.16, 1.542, 6.013], [-6.156, -4.615, 6.012], [-7.695, -1.535, 7.026], [-4.621, -1.536, 7.026], [-1.537, -1.534, 7.02], [-4.62, -4.614, 7.122], [-1.537, 1.542, 7.118], [-4.618, 1.544, 7.114], [-4.62, -3.044, 8.163], [-7.698, -0.025, 8.163], [-4.614, 3.115, 8.143], [-7.691, -3.044, 8.16], [-1.539, -0.028, 8.151], [-4.622, -0.025, 8.156], [-6.16, -0.304, 9.226], [-3.066, -2.756, 9.216], [-6.154, -2.756, 9.237], [-3.084, 5.846, 9.232], [-3.082, 3.397, 9.218], [-3.079, -0.312, 9.219], [-6.314, -4.619, 11.105], [-6.085, 1.572, 11.107], [-3.073, 1.535, 11.079], [-5.004, -1.084, 13.092], [-1.656, 4.356, 13.816], [-3.222, -3.468, 13.783], [-3.482, 1.637, 14.0], [-5.716, -5.139, 13.843], [-6.027, 0.069, 15.734], [-1.995, -0.534, 16.046], [-2.698, 3.772, 16.686], [-4.254, -2.324, 16.897], [-5.039, 2.056, 17.94], [-6.498, -4.195, 16.573], [-7.937, 0.003, 18.423], [-2.768, -0.125, 18.93]]}}], "notes_on_the_results": {"notes": ["the search could add or remove atoms at the chemical potentials given, as if from a reservoir, and the interface energy includes what that gained; had the two crystals been their only source, with pure elements left over, the same cells would give 1.91 J/m², or less if those elements reacted in turn"]}, "run_times": ["structure search with the learned potential PET-MAD, 2 runs (100 to 139 atoms): 602 to 917 s each on 16 vCPUs (AMD EPYC).", "r²SCAN relaxation in our DFT code, 2 runs (100 to 139 atoms): 68 to 469 s each on 16 vCPUs (AMD EPYC, Intel Xeon).", "r²SCAN single point in our DFT code (100 atoms): 260 s on 16 vCPUs (Intel Xeon).", "r²SCAN single point in our DFT code (139 atoms): 152 s on 16 vCPUs (Intel Xeon)."]}